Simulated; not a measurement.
{"fragment": "CH3C(CH)CH2", "formula": "C4H6", "face": "RuAl(100)", "about": "Part of a network of reactions for the thermal atomic layer deposition of RuAl on itself. The slab was cut from the crystal at rev-vdW-DF2's lattice (a = 2.993 Å), and is 8.8 Å thick, with its lowest 57% of atoms held and Al outermost. In rev-vdW-DF2 it had the lowest surface energy of 8 endings of 5 low-index faces that aren't polar, each in its smallest cell, at chemical potentials midway between those of the film's equilibria with its two neighbouring solids. In rev-vdW-DF2's tests of this slab with Cl, CO and an adatom, a finer k-mesh than the energies' moved an energy of adsorption by up to 0.02 eV (0.9%), a wider cell (where the site was the same) by 0.02 eV (0.9%), and more held layers by 0.02 eV (1.2%), where the percentages are of those energies' mean size.", "method": "Plane-wave PAW DFT. rev-vdW-DF2 made the structures and vibrations, from starts that learned potentials proposed, and r²SCAN+rVV10, optB88-vdW and RPBE are single points on those structures. optB88-vdW is close kin to rev-vdW-DF2, so their agreement shows little, and RPBE has no dispersion, so it binds large fragments too weakly. A star marks what is adsorbed. Each fragment is alone in its cell on a clean face, where a film that grows is crowded and rough. Energies are electronic, with no zero-point energy unless they say so. The slab is Al48Ru36, with its lowest 48 atoms held, in a cell of 1.07 nm² by 27.5 Å, with a dipole correction. Its k-mesh is 2×2 shifted for structures and 3×3 for energies, which are extrapolated from a Gaussian smearing of 0.2 eV. Each energy had a search for lower electronic states. rev-vdW-DF2's also tested for a magnet, and the other methods have spin only where it found one. Free molecules and solids were relaxed in rev-vdW-DF2 too, in cells and meshes of their own, and each method has one cutoff for them and the slab. Atoms count as bonded within 1.22 times the sum of their covalent radii plus 0.1 Å, and hollows of different stacking aren't told apart. Wavenumbers are with the slab held still, so by the reduced mass the stretch of a bond to one of its atoms is too low, by up to about half where that atom is much the lighter.", "search": "The learned potential PET-MAD relaxed 112 starts, which were made by docking it at random sites. It then tried 64 changes to the lowest. Another learned potential relaxed 144 more starts. DFT relaxed 4 of the proposed structures.", "known_errors": ["Against 9 binding energies of H, O and small molecules on Ru, Rh and Ir, derived from measurements, the mean absolute error was 0.33 eV (29% of the mean size) in rev-vdW-DF2, 0.49 (43%) in r²SCAN+rVV10, 0.33 (29%) in optB88-vdW and 0.29 (25%) in RPBE. In rev-vdW-DF2, all of them were too strong. RPBE's error is mostly that of NH₃ and two alkanes, which it binds too weakly or not at all. In rev-vdW-DF2, 7 differences between them of over 0.2 eV (0.61 on average) were 25% off, and 100% had the right sign. So rev-vdW-DF2 missed our pass mark (0.2 eV and 25%, with differences under 50% off and 85% right in sign). Trends between faces are barely tested. No measured case had a halogen, a precursor or a large ligand, or was on Mo or a compound.", "A random 75 early fragments were searched again, about three times as hard and from another seed. In rev-vdW-DF2 that found a state over 0.1 eV lower (3% of a mean formation energy) in 6 of them, by at most 0.8 eV. The larger ones among them had had about 50 to 65 starts on PET-MAD, where later ones have 112."], "formation_energy_eV": {"reaction": "4 CH4(g) → CH3C(CH)CH2* + 5 H2(g)", "rev-vdW-DF2": 3.34, "r²SCAN+rVV10": 3.95, "optB88-vdW": 3.21, "RPBE": 4.39, "range": "1.18 eV, 32% of their mean size (0.74 eV without RPBE)", "signs": "agree"}, "in_rev-vdW-DF2": {"bonded": "C to 2 Al; C to 1 Al", "bonds_to_the_slab_Å": {"C1–Al(s)": [2.08, 2.27], "C4–Al(s)": [2.1]}, "own_bonds_Å": {"C1–C3": 1.4, "C3–C4": 1.47, "C3–C7": 1.51}, "bader_charge_e": -1.61, "bader_charges_e": {"C1": -0.94, "C3": -0.06, "C4": -0.55, "C7": 0.01}, "work_function_eV": {"clean": 3.36, "with_it": 3.5}, "largest_move_of_a_slab_atom_Å": 0.32, "poses_and_their_eV_above_it_on_the_structures_mesh": [["C to 2 Al; C to 1 Al", 0.0], ["C to 1 Al (×2)", 0.07], ["C to 1 Al (×2)", 0.08], ["C to 3 Al and 1 Ru; H to 1 Al; C to 1 Al (×2)", 0.53]], "structure_Å": "C1 0.00 0.00 1.86; H2 -0.45 -0.91 2.29; C3 1.23 0.30 2.45; C4 2.04 1.51 2.20; H5 2.87 1.60 2.91; H6 1.44 2.43 2.26; C7 1.86 -0.68 3.42; H8 1.84 -0.26 4.44; H9 1.34 -1.65 3.43; H10 2.92 -0.84 3.16; Al(s) 1.12 -0.84 0.07; Al(s) -1.10 0.73 0.25; Al(s) 2.76 1.58 0.23"}, "run_times": ["a search for a fragment's poses with the learned potential PET-MAD (94 atoms): 427 s on 16 vCPUs (AMD EPYC).", "relaxations with a learned potential, and not DFT (94 atoms): 28 s on one shared H100.", "rev-vdW-DF2 relaxation of a slab, 5 runs (84 to 94 atoms): 28 to 328 s each on 16 vCPUs (AMD EPYC).", "rev-vdW-DF2 single point on a slab, with a search for lower electronic states, 4 runs (84 to 94 atoms): 16 to 344 s each on 16 vCPUs (AMD EPYC).", "r²SCAN+rVV10 single point on a slab, with a search for lower electronic states, 2 runs (84 to 94 atoms): 105 to 175 s each on 16 vCPUs (AMD EPYC).", "optB88-vdW single point on a slab, with a search for lower electronic states, 2 runs (84 to 94 atoms): 30 to 67 s each on 16 vCPUs (AMD EPYC).", "RPBE single point on a slab, with a search for lower electronic states, 2 runs (84 to 94 atoms): 25 to 54 s each on 16 vCPUs (AMD EPYC).", "rev-vdW-DF2 force constants of an adsorbate by finite differences in the DFT code, 2 runs (94 atoms): 448 to 627 s each on 16 vCPUs (AMD EPYC)."]}